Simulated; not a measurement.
{"formula": "U2Ir3Si5", "space_group": "Ibam", "property": "magnetic ground state among collinear orders", "method": {"name": "r²SCAN", "program": "dft", "known_error": "On compounds of Ce, Yb and the actinides in our tests, it told rightly whether a magnet has a net moment or is an antiferromagnet in 29 of 41, and gave moments to 30 of 43 that have no magnetic order."}, "notes": ["The moments are spins alone, and a site's is that within a sphere whose radius is about 0.4 of its atom's shortest bond.", "The values with spin–orbit coupling rest on a further run, with no atom moved and the spins started along c. All the others leave it out.", "A partly filled 5f shell has several states in r²SCAN, and a calculation can end in one that is up to 0.1 eV per atom above the lowest, with another gap and another ranking of the magnetic orders. In our tests, r²SCAN's volumes for metals with moments on uranium ran from 4% too small to 7% too large.", "The moments on uranium are the spins alone, without the orbital moment, which opposes the spin and is usually as large or larger. The real moments on uranium, and their order, may be quite different, and in many such metals they vanish.", "The fillings of the 5f orbitals in these states weren't compared, so some of the difference between them may not be a coupling of the spins.", "DFT can miss strong correlation in the 5f bands of uranium, so the real states at the Fermi level may be quite different.", "r²SCAN can give a metal moments that are too large, or that the real one lacks, and can choose the wrong order."], "caution": "Some of these results are doubtful; see the notes after them.", "structure": {"cell": {"a": 9.923, "b": 11.421, "c": 5.923}, "sites": [["U", "8j", 0.2264, 0.3678, 0], ["Ir", "4a", 0, 0, 0.25], ["Ir", "8j", 0.1139, 0.6403, 0], ["Si", "4b", 0.5, 0, 0.25], ["Si", "8g", 0, 0.2265, 0.25], ["Si", "8j", 0.1532, 0.1065, 0]], "relaxed_in": "r²SCAN", "starting_structure": "a calculated one from the Open Quantum Materials Database"}, "values": {"magnetic_order": "antiferromagnetic", "kind_of_order_is_decided_in_this_method": true, "net_moment_μB_per_formula_unit": 0.0, "site_moments_μB": {"U": [2.25, -2.25]}, "with_spin_orbit": {"sizes_of_spin_moments_μB": {"U": 2.03}}, "without_it_on_the_same_k_points": {"sizes_of_spin_moments_μB": {"U": 2.25}}, "list_of_orders": [{"order": "spins opposed in none of the U–U pairs at 4.03 Å, none at 4.16 Å, all at 5.50 Å and none at 5.65 Å", "energy_meV_per_magnetic_atom": -15.6}, {"order": "spins opposed in all of the U–U pairs at 4.03 Å, none at 4.16 Å, none at 5.50 Å and all at 5.65 Å", "energy_meV_per_magnetic_atom": -6.4}, {"order": "spins opposed in half of the U–U pairs at 4.03 Å, half at 4.16 Å, half at 5.50 Å and none at 5.65 Å", "energy_meV_per_magnetic_atom": -5.2}, {"order": "spins opposed in half of the U–U pairs at 4.03 Å, half at 4.16 Å, half at 5.50 Å and half at 5.65 Å", "energy_meV_per_magnetic_atom": -5.2}, {"order": "parallel spins", "energy_meV_per_magnetic_atom": 0}, {"order": "the ground state's order (spins opposed in all of the U–U pairs at 4.03 Å, none at 4.16 Å, all at 5.50 Å and all at 5.65 Å)", "energy_meV_per_magnetic_atom": 3.5}]}, "ground_state": {"method": "r²SCAN", "program": "dft", "energy_above_hull_meV_per_atom": 0}, "notes_on_the_results": {"notes": ["By their coarse meshes of k-points, the list's energies can be several meV off.", "Spins are opposed in all of the U–U pairs at 4.03 Å and in none at 4.23 Å. The spins form (110) layers 1.4 to 2.1 Å apart, two up and two down.", "This is the lowest state found from 11 collinear starts. The list's distances and energies, per U, are from rougher runs with fewer k-points, on the structure relaxed from parallel spins. With the two compared states relaxed and with the full k-points, this state lies 25 meV per U below parallel spins. The order that is lowest in the list ends 7.6 meV per U above this one. The list leaves out further states, from −4.5 up.", "This order ends lower than in the list, after a relaxation that strains the crystal by up to 1.3% and shifts atoms by up to 0.06 Å.", "Spin–orbit coupling takes the ground state's density of states at the Fermi level from 0.53 to 0.64 per eV per atom."]}}